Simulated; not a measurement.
{"formula": "CaF2", "space_group": "Fm-3m", "property": "point defect", "of": {"defect": "interstitial Ca"}, "method": {"name": "r²SCAN supercell at one k-point, searched from several starting structures in PBEsol, relaxed in VASP, given its energies by single points in our DFT code, corrected for its size, and set against HSE06's band edges, with VASP's changes of energy in a larger supercell of 117 atoms", "program": "VASP 6.6.1 for the supercells' structures, with our DFT code for their energies, our DFT code for the band edges and the permittivity, and pydefect 0.10.1 for the correction", "known_error": "This sort of defect wasn't checked systematically, but donors' levels deeper than 0.1 eV were 0.4 eV from measured ones on average, and anion vacancies' 0.6 eV; formation energies were 0.5 eV off for Schottky and Frenkel pairs, nearly all in halides, and a like calculation of neutral oxygen vacancies was 0.8 eV off; those tests had no larger supercell. All those tests but the oxygen vacancies' had VASP's energies for the supercells, and not our DFT code's. The cells weren't relaxed again in our DFT code, which would usually change the energies only slightly. A capture's relaxation and emission peak are more sensitive to that."}, "notes": ["Charges from +2 to −2 were calculated, in a supercell of 60 atoms whose images lie 10.2 Å apart. There, at one mean-value k-point, away from Γ, VASP relaxed seven defect structures with PBEsol, and then, with r²SCAN, the best at each charge that the defect held. A relaxation stops, often at its first step in the second functional, once it is predicted to gain under 4 meV more in the first or 8 meV in the second, and that gain is counted. One that runs out of steps may have up to 50 meV left. The size correction (after Kumagai and Oba) uses a static permittivity of 7.2.", "The remaining notes are on the crystal's structure and ground state.", "The gap of a halide in r²SCAN is typically 25 to 35% too narrow, by our tests."], "caution": "Some of these results are doubtful; see the notes after them.", "structure": {"cell": {"a": 5.44}, "sites": [["Ca", "4a", 0, 0, 0], ["F", "8c", 0.25, 0.25, 0.25]], "relaxed_in": "r²SCAN", "starting_structure": "a measured one from the Crystallography Open Database"}, "values": {"host_band_gap_eV": 9.45, "stable_charges": [2, 1, 0], "transition_levels": [{"charges": "+2/+1", "above_valence_band_eV": 8.12, "below_conduction_band_eV": 1.33}, {"charges": "+1/0", "above_valence_band_eV": 8.93, "below_conduction_band_eV": 0.52}], "formation_energy_with_fermi_level_at_valence_band_top_eV": {"+2": -11.42, "+1": -3.3, "0": 5.63}, "formation_energy_with_fermi_level_in_mid_gap_eV": -1.97, "growth_for_these_energies": {"favours_the_defect": "most", "chemical_potentials_from_elements_at_0_K_eV": {"Ca": 0.0}, "in_equilibrium_with": ["elemental Ca"]}, "opposite_growth": {"chemical_potentials_from_elements_at_0_K_eV": {"Ca": -10.55}, "in_equilibrium_with": ["F₂ gas at 1000 K and 1 bar"], "adds_to_formation_energy_eV": 10.55}, "unpaired_electrons": {"+2": 0, "+1": 1, "0": 2}, "capture_of_a_carrier": {"charge_before": 1, "captures": "hole", "zero_phonon_line_eV": 8.12, "relaxation_energy_eV": 1.01, "mean_phonon_energy_meV": 53, "huang_rhys_factor": null, "classical_barrier_to_nonradiative_capture_eV": null, "emission_peak_if_radiative_eV": 7.11, "emission_width_at_300_K_eV": 0.62}}, "ground_state": {"method": "r²SCAN", "program": "our DFT code", "energy_above_hull_meV_per_atom": 0, "magnetic_order": "none"}, "notes_on_the_results": {"notes": ["Aligned by the mean electrostatic potential, HSE06's valence-band top lies 1.03 eV below r²SCAN's, and its conduction-band bottom 0.38 eV above r²SCAN's, whose gap is 8.03 eV with the supercell's settings. Unless it is said below, a deep level stays put while those edges move, so its depth changes by that edge's shift.", "The formation energies and levels are from single points in our DFT code with r²SCAN, at the same k-point, on the structures that VASP relaxed: the perfect cell's and the defect's at charges of +2, +1 and 0. The elements' energies are our DFT code's too, as the chemical potentials are. The structures, the spins, the orbitals that decide which states count, the changes in the larger supercell and the relaxation that follows a capture are VASP's. So are r²SCAN's own gap and band edges above, and the energy by which the perfect crystal traps a carrier, which therefore compares only roughly with the energies here. Any other structure's energy is VASP's, plus the two codes' difference at the nearest of those charges.", "With r²SCAN, VASP also relaxed the states that are stable or nearly so in a larger supercell, of 117 atoms whose images lie 12.8 Å apart, and corrected them likewise. That changed their energies by −0.17 eV at +2, −0.11 eV at +1 and −0.06 eV at 0. The results include those changes, while the structures, the relaxation that follows a capture and any other state's energy are the first cell's. Counting from the valence-band top, the first cell alone gave (+2/+1) at 8.07 eV; (+1/0) at 8.87 eV. A still larger cell might move the formation energy by up to as much again, either way.", "At a charge of +2, it has 8 F at 2.28 Å. At a charge of +1, with one unpaired electron and 49% of the atoms' spin on one Ca, it has 8 F at 2.33 Å. At a charge of 0, with two unpaired electrons and 40% of the atoms' spin on one Ca, it has 8 F at 2.36 Å.", "At a charge of +1 the defect can capture a hole from the valence-band top, which frees 8.12 eV. The atoms then move, by 1.3 amu^½ Å in mass-weighted distance, and give 1.01 eV to phonons, so the emission peaks at 7.11 eV. Of that relaxation, 0.60 eV is the correction for the cell's size, mostly for the ions' polarisation beyond it. The motion and its forces are only those within the cell. By the forces that set off that motion, the phonons' mean energy is 53 meV. That makes the band 0.54 eV wide at half its height in the cold, and 0.62 eV at 300 K. The classical barrier to capture and the Huang–Rhys factor are too sensitive to the small forces that were left on the initial structure to be given. Any error in HSE06's gap passes into these energies. Stiff modes rule the phonons' mean energy, so a Huang–Rhys factor made from it would be a lower bound. The hole is taken from its band's edge, though by this method it first traps itself in this crystal, by 1.76 eV, which would lower the zero-phonon line by as much. In our tests in GaN, this method's emission peaks were 0.15 to 0.9 eV too low.", "F₂ is taken as no richer than at 1000 K and 1 bar, and all else is at 0 K. With the Fermi level less than 5.71 eV above the valence-band top its energy is below zero, so it would form until it had pushed the Fermi level back.", "The size correction reaches 1.7 eV in the first supercell, so the energy at a charge of +2 is less sure. Each charge's spin was chosen in PBEsol, at a k-point that splits degenerate levels, so a higher one may be the true one. Only the nearest neighbours are listed, so longer bonds may be left out. HSE06 often makes so wide a gap too narrow, by a few tenths of an eV or, in the widest, by over 2 eV, so levels may lie further from one edge or both than is given, and one just inside the true gap may be missed. The edges' error also passes into the formation energies of charged states, and of those with a shallow or localised carrier.", "The remaining notes are on the crystal's structure and ground state.", "Only estimates put some other structures of this formula higher, so one may still be lower. They rest partly on a stored DFT result in our DFT code's r²SCAN+rVV10, shifted by a fit to the scale of our DFT code's r²SCAN, and partly on a structure that a learned potential relaxed, and DFT didn't."]}, "run_times": {"this_property": ["Our DFT code, r²SCAN single point, 5 runs: from 3 s (3 atoms, 6×6×6 k-mesh) to 82 s (61 atoms, 1 k-point, spin-polarised) on 4 vCPUs, summing to 4.0 min.", "Our DFT code, HSE06 single point with band energies (3 atoms, 5×5×5 k-mesh, bands at 3 k-points): 5 s on 16 vCPUs (AMD EPYC).", "Our DFT code, r²SCAN single point with band energies (3 atoms, 432 k-points, bands at 4 k-points): 3 s on 4 vCPUs (AMD EPYC).", "Our DFT code, r²SCAN DFPT Γ-point phonons, permittivity and Born charges with their ground state (3 atoms, 6×6×6 k-mesh, 6×6×6 k-mesh for the density and further k-points of its own for the field's response): 6 s on 4 vCPUs (AMD EPYC).", "pydefect, finite-size charge corrections, 12 runs: 2 to 3 s each on 4 vCPUs (Intel Xeon), summing to 27 s.", "Its runs, timed or not, include those on the perfect crystal, and any on an element, but not those behind its hull of competing phases."]}}